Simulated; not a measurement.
{"formula": "Rh2IrPt2", "space_group": "Immm", "property": "Bader charges", "method": {"name": "r²SCAN, with Bader's analysis of the density", "program": "our DFT code", "known_error": "In our tests on over 100 crystals, our DFT code's and VASP's mean charges of an element differed by 0.01 e in the median, and by about 0.3 e at most, in perchlorates, where our DFT code's match a calculation with all the electrons."}, "notes": ["A Bader charge is not an oxidation state: in a salt it's usually smaller, and in an alloy it also counts how the atoms share the space.", "Our own script averages the atoms' charges, and gives any maximum of the density on a bond between two like atoms of a non-metal or metalloid to those atoms.", "Electrons between the atoms, as in an electride, count as an atom's unless the density has a maximum there.", "The values leave out spin–orbit coupling."], "values": {"mean_charges_e": {"Rh": 0.17, "Ir": -0.04, "Pt": -0.15}, "mean_basin_volumes_Å3": {"Rh": 13.2, "Ir": 15.0, "Pt": 15.4}}, "structure": {"cell": {"a": 2.726, "b": 3.858, "c": 13.72}, "sites": [["Rh", "4i", 0, 0, 0.4039], ["Ir", "2a", 0, 0, 0], ["Pt", "4i", 0, 0, 0.1976]], "relaxed_in": "r²SCAN", "starting_structure": "a calculated one from the Alexandria database"}, "ground_state": {"method": "r²SCAN", "program": "our DFT code", "energy_above_hull_meV_per_atom": 18, "magnetic_order": "none"}, "run_times": {"this_property": ["Our DFT code, r²SCAN single point with Bader charges (5 atoms, 1,280 k-points): 22 s on 4 vCPUs (AMD EPYC)."]}}